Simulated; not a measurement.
{"formula": "MgPd5Al6", "space_group": "Cmmm", "property": "Bader charges", "method": {"name": "r²SCAN, with Bader's analysis of the density", "program": "our DFT code", "known_error": "In our tests on over 100 crystals, our DFT code's and VASP's mean charges of an element differed by 0.01 e in the median, and by about 0.3 e at most, in perchlorates, where our DFT code's match a calculation with all the electrons."}, "notes": ["Sites are numbered by element in the order of the structure's list, and are given only where an element's atoms differ by 0.05 e or more.", "A Bader charge is not an oxidation state: in a salt it's usually smaller, and in an alloy it also counts how the atoms share the space.", "Our own script averages the atoms' charges, and gives any maximum of the density on a bond between two like atoms of a non-metal or metalloid to those atoms.", "Electrons between the atoms, as in an electride, count as an atom's unless the density has a maximum there."], "structure": {"cell": {"a": 4.328, "b": 13.048, "c": 6.23}, "sites": [["Mg", "2a", 0, 0, 0], ["Pd", "2d", 0, 0, 0.5], ["Pd", "4i", 0, 0.3434, 0], ["Pd", "4j", 0, 0.3327, 0.5], ["Al", "4l", 0, 0.5, 0.2701], ["Al", "8n", 0, 0.1732, 0.2541]], "relaxed_in": "r²SCAN", "starting_structure": "a calculated one from the Alexandria database"}, "values": {"mean_charges_e": {"Mg": 1.57, "Pd": -2.13, "Al": 1.51}, "charges_of_unlike_sites_e": {"Pd1": -2.4, "Pd2": -2.29, "Pd3": -1.84}, "mean_basin_volumes_Å3": {"Mg": 5.4, "Pd": 24.0, "Al": 8.4}}, "ground_state": {"method": "r²SCAN", "program": "our DFT code", "energy_above_hull_meV_per_atom": 78, "magnetic_order": "none"}, "notes_on_the_results": {"notes": ["The remaining notes are on the crystal's structure and ground state.", "The crystal's relaxation began in space group P2/m with 12 atoms in the primitive cell, and ended within 0.03 Å of the higher symmetry of space group Cmmm."]}, "run_times": {"this_property": ["Our DFT code, r²SCAN single point with Bader charges (12 atoms, 480 k-points): 34 s on 4 vCPUs (AMD EPYC)."]}}